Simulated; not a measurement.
{"formula": "Fr3FeBr5", "space_group": "Ibam", "property": "magnetic ground state among collinear orders", "method": {"name": "r²SCAN+U+rVV10 (U = 2.5 eV on Fe)", "program": "dft", "known_error": "On oxides and halides with a U in our tests, it told rightly whether a magnet has a net moment or is an antiferromagnet in 158 of 184, missed measured ordered moments by 0.3 μB on average, and gave an order to 10 of 11 that really have none."}, "notes": ["The moments are spins alone, and a site's is that within a sphere whose radius is about 0.4 of its atom's shortest bond.", "A label such as Br2 counts that element's sites, in the structure's order.", "The values with spin–orbit coupling rest on a further run, with no atom moved and the spins started along c. All the others leave it out.", "Nearly all the compounds of Fr from which the hull is built are copies of like elements' compounds, so a missing competing phase is likelier than usual.", "In our tests on five chlorides and bromides, the gap in r²SCAN with a U was up to 1.5 eV too narrow.", "With a U, an order of the d orbitals can distort a crystal far more than it really does."], "caution": "Some of these results are doubtful; see the notes after them.", "values": {"magnetic_order": "ferromagnetic", "kind_of_order_is_decided_in_this_method": false, "net_moment_μB_per_formula_unit": 4.0, "magnetisation_T": 0.13, "site_moments_μB": {"Fe": 3.54, "Br2": 0.03}, "with_spin_orbit": {"sizes_of_spin_moments_μB": {"Fe": 3.54}, "net_spin_moment_μB_per_formula_unit": 4.0}, "without_it_on_the_same_k_points": {"sizes_of_spin_moments_μB": {"Fe": 3.54}, "net_spin_moment_μB_per_formula_unit": 4.0}}, "structure": {"cell": {"a": 9.622, "b": 9.698, "c": 15.349}, "sites": [["Fr", "4a", 0, 0, 0.25], ["Fr", "8j", 0.1573, 0.3431, 0], ["Fe", "4b", 0.5, 0, 0.25], ["Br", "4c", 0, 0, 0], ["Br", "16k", 0.1447, 0.3518, 0.3424]], "relaxed_in": "r²SCAN+U+rVV10 (U = 2.5 eV on Fe)", "starting_structure": "a guess, made by putting other elements into another crystal's structure, with its cell estimated from like compounds, by learned potentials and a fit to DFT's volumes"}, "ground_state": {"method": "r²SCAN+U+rVV10", "program": "dft", "energy_above_hull_meV_per_atom": 14}, "notes_on_the_results": {"notes": ["The lowest orders that were compared lie within 1 meV per magnetic atom of each other, so in this method the crystal would order only below about 10 K, if at all, unless other pairs of spins couple more strongly.", "The crystal's structure is within 0.1 Å of space group I4/mcm.", "The crystal's relaxation began in space group I4/mcm with 18 atoms in the primitive cell, and didn't keep that symmetry.", "The magnetic order is undecided, since the lowest states are too close to rank with confidence. One of them has opposed spins and no net moment, and the values are for another.", "This is the lowest state found from eight collinear starts. The gap depends on the order: in r²SCAN+U+rVV10 and on the same k-points, another state, with opposed spins and no net moment, has a gap that is 0.08 eV wider.", "The electrons with a U may settle in several states, and this is the lowest that a search found in this cell. The orbitals with a U have less symmetry than the starting structure, and the atoms were free to follow. A run that starts from free atoms' orbitals, with high parallel spins, ends instead in another insulating state. Before DFT's relaxation, which may have begun from a structure that a learned potential had relaxed, that lies 3 meV per atom above the lowest state that a search of the orbitals finds."]}}